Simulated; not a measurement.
{"material": "amorphous SiO₂/largely crystalline HfO₂ with an oxide layer of 75% B and 25% Ba", "family": "dipole layers between amorphous silica and largely crystalline hafnia", "design": {"dopant": "B", "codopant": "Ba", "share": 25}, "added_cations_1e14_per_cm2": {"B": 5.44, "Ba": 1.81}, "method": "Learned potentials made this structure. NEP89 quenched the two films, and PET-MAD relaxed them, and then, with every mass set to 25 u, melted the middle of the stack at 5000 K, held it at 3200 K for 4.5 ps, cooled it to 1400 K in 9 ps and then to 100 K, and relaxed it. r²SCAN at 500 eV (PAW, Γ point, dipole correction) then relaxed it for up to 12 steps, towards 0.12 eV/Å. Atoms tagged 0 stayed where the potentials put them, and those tagged 2 moved as one body. The undoped stacks' and crystalline oxides' values were calculated beforehand in the DFT code, with the same PAW files. A threshold shift is the vacuum step of a blank, which is the same stack with a layer of HfO₂, less this stack's.", "check_against_measurements": "This method missed its check: for six elements, differences between mean shifts were 0.32 V off, where 0.25 was allowed and predicting no change gives 0.44. That supports a large change's direction, and not its size. The other quantities are unchecked. No measured shift was compared for B. No measured shift was compared for Ba.", "limits": "There is no silicon channel, gate metal or fixed charge, and the layer was put at the interface by hand. The potentials have no explicit long-range electrostatics. PET-MAD's energies favour large dipoles more than r²SCAN's do, so it probably exaggerates differences between layers. The slab's free faces can set its gap. The melt's height is fixed by an assumed volume for each oxide, which the added thickness mostly repeats.", "note": "This is one small glass. Its step scatters from glass to glass by 0.6 to 1.2 V, depending on the layer, so only the mean of many is a prediction. A state's shares are as the DFT code divides it among the atoms, and another division would give other shares.", "zero_of_the_shifts": "The blank only adds HfO₂ to HfO₂, which should shift nothing, yet its vacuum step lies 0.26 ± 0.05 V from that of the stack with no layer, for an unknown cause. So the zero of these shifts is unsure by about that much, and those from the blank were mostly more negative than the measured ones.", "threshold_shift_of_all_cells_V": {"mean": -0.662, "standard_error": 0.083, "cells": 128, "mean_from_the_stack_with_no_layer": -0.397}, "r2SCAN": {"vacuum_step_hafnia_less_silica_eV": -2.332, "slab_gap_eV": 3.539, "highest_filled_state_shares": {"O": 0.92, "Si": 0.04, "Hf": 0.0, "B": 0.0, "Ba": 0.03}, "lowest_empty_state_shares": {"O": 0.4, "Si": 0.0, "Hf": 0.6, "B": 0.0, "Ba": 0.0}, "threshold_shift_V": 0.709, "largest_force_left_eV_per_angstrom": 0.11, "dopants": {"B": {"effective_coordination_number": 2.89, "oxygen_bond_angstrom": 1.37, "share_of_its_oxygens_on_Si": 0.13, "share_of_its_oxygens_on_Hf": 0.6}, "Ba": {"effective_coordination_number": 5.23, "oxygen_bond_angstrom": 2.726, "share_of_its_oxygens_on_Si": 0.54, "share_of_its_oxygens_on_Hf": 0.31}}, "Si_O_Si_bridges": 47, "oxygens_on_one_Si": 3, "O_O_bonds": 0}, "structure_from_the_learned_potentials": {"cell_angstrom": [10.5, 10.5, 29.0], "elements": "O Si O Si O O O Si Si Si Si O O O O O O O Si O O O O O O O O Si Si O O O Si Si Si Si O O O O O Si O Si Si O O Si O O O Si Si Si O O Si O O O O O O O O O O Si Si O O Si O O O O Hf O Hf O Hf O O O O O O O Hf O O O O Hf O Hf Hf Hf Hf Hf O O O O O O O O Hf Hf O O O O O O O O Hf Hf O O Hf O Hf O O Hf O Hf O Hf O O Hf O Hf O Hf Hf O Hf O O B O B O O B O Ba B O O B O O Ba B O O O", "tags": "1110001101110111100011001101110100101100111100011110000000010000010000011221121111111212211212212211222212111121112221121222222221121121221211221111111111111111111", "positions_angstrom": [[8.381, 6.23, 12.09], [1.88, 2.306, 11.853], [6.758, 2.358, 10.201], [8.991, 2.382, 6.447], [5.299, 9.043, 7.346], [9.316, 6.219, 5.361], [1.677, 1.547, 13.262], [9.61, 1.35, 11.257], [4.609, 7.704, 7.929], [1.97, 5.004, 11.382], [6.898, 2.48, 11.835], [1.791, 9.98, 10.31], [9.418, 9.768, 7.709], [0.391, 2.346, 11.173], [7.184, 5.315, 9.899], [3.02, 6.3, 11.501], [4.366, 5.122, 9.642], [3.86, 3.095, 8.234], [1.38, 1.75, 6.806], [6.755, 5.609, 5.354], [2.473, 3.763, 12.281], [4.524, 7.674, 9.568], [10.026, 8.776, 5.36], [5.055, 3.831, 6.095], [6.799, 4.079, 12.198], [8.945, 1.046, 9.818], [8.08, 2.36, 7.801], [4.422, 6.42, 10.598], [9.893, 6.392, 11.46], [0.108, 7.762, 11.967], [10.437, 7.407, 7.559], [8.476, 2.028, 12.208], [5.292, 5.45, 6.027], [2.692, 6.386, 6.378], [2.54, 0.685, 9.528], [8.342, 5.941, 8.987], [5.656, 6.403, 11.655], [9.718, 5.888, 9.901], [0.071, 2.704, 6.72], [8.96, 0.892, 5.743], [1.92, 4.471, 9.845], [1.438, 0.086, 13.877], [0.528, 5.346, 12.011], [0.599, 9.252, 11.291], [9.948, 10.167, 6.21], [8.339, 5.241, 7.546], [8.464, 3.611, 5.528], [7.581, 1.51, 9.083], [10.081, 10.433, 11.853], [1.677, 9.405, 12.798], [5.999, 1.602, 12.772], [4.161, 2.634, 6.712], [5.199, 0.071, 7.861], [8.218, 5.172, 5.927], [0.951, 0.298, 6.208], [2.693, 2.35, 6.041], [10.4, 7.28, 5.928], [2.547, 5.174, 7.471], [3.906, 0.121, 8.84], [10.293, 8.767, 9.899], [8.208, 7.57, 8.828], [5.4, 6.366, 7.394], [3.919, 6.022, 5.344], [6.625, 0.3, 8.569], [1.715, 1.569, 8.37], [2.899, 1.725, 10.741], [4.995, 1.237, 6.735], [9.597, 8.398, 8.558], [3.162, 4.442, 8.799], [3.12, 7.67, 7.272], [1.366, 6.71, 5.526], [7.03, 5.505, 11.509], [5.459, 4.496, 18.065], [1.851, 9.659, 23.652], [1.852, 6.161, 23.656], [7.967, 4.342, 17.891], [4.116, 4.372, 19.536], [1.849, 2.659, 23.652], [6.677, 9.868, 18.318], [0.141, 6.077, 20.004], [4.031, 0.878, 19.583], [0.167, 7.728, 18.16], [5.368, 0.971, 18.147], [5.387, 6.211, 19.933], [2.92, 3.929, 17.739], [4.256, 4.412, 21.643], [0.204, 0.912, 18.069], [9.505, 4.417, 21.641], [3.001, 7.91, 23.228], [2.67, 7.893, 17.954], [0.164, 9.625, 19.912], [9.509, 7.909, 21.643], [8.998, 8.741, 15.507], [2.998, 0.91, 23.225], [6.776, 0.912, 21.839], [1.429, 6.175, 18.225], [0.415, 9.659, 22.123], [5.666, 6.161, 22.127], [4.047, 7.87, 19.47], [9.279, 7.996, 19.576], [9.502, 0.916, 21.64], [1.531, 4.412, 21.838], [9.542, 9.663, 23.591], [9.54, 2.664, 23.592], [8.152, 2.673, 19.741], [9.544, 6.161, 23.598], [6.141, 9.492, 16.327], [8.13, 6.277, 19.51], [1.335, 9.521, 18.117], [9.306, 4.421, 19.484], [6.78, 4.413, 21.837], [2.88, 6.024, 19.604], [0.153, 2.659, 19.988], [2.258, 5.637, 16.319], [4.252, 0.911, 21.642], [7.103, 6.161, 23.655], [4.293, 9.662, 23.6], [8.273, 8.565, 17.772], [6.676, 2.705, 18.208], [8.247, 0.912, 23.224], [5.365, 9.594, 19.955], [4.293, 6.159, 23.596], [8.252, 7.91, 23.226], [1.536, 7.911, 21.836], [2.998, 4.409, 23.226], [7.099, 2.663, 23.653], [6.783, 7.91, 21.838], [5.662, 2.662, 22.126], [7.102, 9.66, 23.653], [9.234, 0.931, 19.517], [2.838, 2.531, 19.724], [5.664, 9.66, 22.127], [7.72, 6.807, 16.383], [5.517, 7.884, 17.906], [0.413, 2.662, 22.123], [4.748, 7.634, 15.587], [8.25, 4.412, 23.226], [1.527, 0.91, 21.836], [1.37, 2.572, 18.36], [0.415, 6.162, 22.127], [5.424, 2.725, 19.971], [6.784, 6.026, 18.055], [4.258, 7.917, 21.645], [4.289, 2.661, 23.595], [4.748, 2.895, 15.833], [3.985, 1.772, 15.583], [3.067, 0.874, 15.996], [4.068, 4.123, 15.669], [0.321, 4.323, 18.049], [5.421, 8.33, 16.442], [7.886, 0.983, 17.87], [2.707, 7.369, 14.336], [3.094, 4.586, 16.5], [2.862, 9.763, 19.536], [8.089, 9.739, 19.867], [10.238, 9.388, 15.465], [6.048, 2.751, 16.162], [10.415, 10.439, 14.565], [7.288, 0.734, 14.627], [8.35, 7.99, 16.498], [0.804, 9.019, 16.188], [2.591, 0.855, 17.319], [2.593, 10.474, 15.055]]}, "structure_after_r2SCAN": {"cell_angstrom": [10.5, 10.5, 29.0], "elements": "O Si O Si O O O Si Si Si Si O O O O O O O Si O O O O O O O O Si Si O O O Si Si Si Si O O O O O Si O Si Si O O Si O O O Si Si Si O O Si O O O O O O O O O O Si Si O O Si O O O O Hf O Hf O Hf O O O O O O O Hf O O O O Hf O Hf Hf Hf Hf Hf O O O O O O O O Hf Hf O O O O O O O O Hf Hf O O Hf O Hf O O Hf O Hf O Hf O O Hf O Hf O Hf Hf O Hf O O B O B O O B O Ba B O O B O O Ba B O O O", "tags": "1110001101110111100011001101110100101100111100011110000000010000010000011221121111111212211212212211222212111121112221121222222221121121221211221111111111111111111", "positions_angstrom": [[8.363, 6.184, 12.109], [1.963, 2.238, 11.866], [6.811, 2.329, 10.219], [8.991, 2.382, 6.447], [5.299, 9.043, 7.346], [9.316, 6.219, 5.361], [1.826, 1.396, 13.25], [9.676, 1.323, 11.218], [4.609, 7.704, 7.929], [1.953, 4.952, 11.372], [6.965, 2.442, 11.851], [1.72, 10.027, 10.234], [9.418, 9.768, 7.709], [0.481, 2.279, 11.186], [7.179, 5.316, 9.902], [3.012, 6.246, 11.463], [4.38, 5.101, 9.629], [3.86, 3.095, 8.234], [1.38, 1.75, 6.806], [6.755, 5.609, 5.354], [2.469, 3.726, 12.3], [4.522, 7.66, 9.573], [10.026, 8.776, 5.36], [5.055, 3.831, 6.095], [6.788, 4.033, 12.2], [8.988, 1.018, 9.794], [8.08, 2.36, 7.801], [4.428, 6.39, 10.58], [9.873, 6.365, 11.475], [0.035, 7.754, 11.978], [10.437, 7.407, 7.559], [8.576, 2.046, 12.169], [5.292, 5.45, 6.027], [2.692, 6.386, 6.378], [2.546, 0.696, 9.508], [8.342, 5.941, 8.987], [5.64, 6.364, 11.663], [9.705, 5.86, 9.916], [0.071, 2.704, 6.72], [8.96, 0.892, 5.743], [1.922, 4.423, 9.844], [1.703, -0.135, 13.73], [0.529, 5.326, 12.01], [0.614, 9.209, 11.254], [9.948, 10.167, 6.21], [8.339, 5.241, 7.546], [8.464, 3.611, 5.528], [7.604, 1.493, 9.078], [10.088, 10.394, 11.87], [1.819, 9.259, 12.574], [6.159, 1.465, 12.78], [4.161, 2.634, 6.712], [5.199, 0.071, 7.861], [8.218, 5.172, 5.927], [0.951, 0.298, 6.208], [2.693, 2.35, 6.041], [10.4, 7.28, 5.928], [2.547, 5.174, 7.471], [3.906, 0.121, 8.84], [10.311, 8.709, 9.894], [8.208, 7.57, 8.828], [5.4, 6.366, 7.394], [3.919, 6.022, 5.344], [6.625, 0.3, 8.569], [1.715, 1.569, 8.37], [2.976, 1.697, 10.739], [4.995, 1.237, 6.735], [9.597, 8.398, 8.558], [3.162, 4.442, 8.799], [3.12, 7.67, 7.272], [1.366, 6.71, 5.526], [7.019, 5.46, 11.515], [6.076, 3.86, 17.637], [2.467, 9.003, 23.211], [2.468, 5.505, 23.215], [8.586, 3.711, 17.463], [4.732, 3.717, 19.095], [2.465, 2.002, 23.212], [7.301, 9.223, 17.893], [0.764, 5.43, 19.569], [4.635, 0.238, 19.124], [0.774, 7.08, 17.729], [6.0, 0.324, 17.717], [6.013, 5.576, 19.495], [3.542, 3.284, 17.291], [4.872, 3.755, 21.202], [0.839, 0.274, 17.653], [10.122, 3.76, 21.201], [3.618, 7.254, 22.787], [3.263, 7.269, 17.503], [0.781, 8.969, 19.484], [10.125, 7.253, 21.202], [9.516, 8.129, 15.143], [3.614, 0.253, 22.784], [7.393, 0.256, 21.398], [2.048, 5.534, 17.786], [1.032, 9.003, 21.682], [6.283, 5.504, 21.686], [4.66, 7.226, 19.019], [9.885, 7.325, 19.146], [10.118, 0.259, 21.199], [2.147, 3.755, 21.397], [10.158, 9.007, 23.15], [10.156, 2.007, 23.152], [8.772, 2.027, 19.303], [10.16, 5.505, 23.157], [6.799, 8.853, 15.917], [8.748, 5.608, 19.102], [1.94, 8.88, 17.734], [9.92, 3.778, 19.043], [7.397, 3.756, 21.396], [3.506, 5.382, 19.149], [0.77, 2.016, 19.558], [2.896, 5.02, 15.894], [4.868, 0.254, 21.202], [7.719, 5.504, 23.215], [4.909, 9.006, 23.159], [8.813, 7.804, 17.385], [7.304, 2.06, 17.759], [8.864, 0.255, 22.783], [5.983, 8.936, 19.51], [4.909, 5.502, 23.155], [8.868, 7.254, 22.786], [2.152, 7.254, 21.396], [3.614, 3.752, 22.786], [7.716, 2.007, 23.213], [7.399, 7.253, 21.398], [6.279, 2.006, 21.685], [7.718, 9.003, 23.212], [9.852, 0.289, 19.08], [3.45, 1.904, 19.319], [6.28, 9.004, 21.686], [8.231, 6.145, 15.895], [6.064, 7.226, 17.428], [1.029, 2.005, 21.682], [5.214, 7.213, 15.112], [8.866, 3.755, 22.785], [2.143, 0.254, 21.395], [1.989, 1.949, 17.947], [1.031, 5.506, 21.686], [6.037, 2.072, 19.526], [7.394, 5.391, 17.634], [4.874, 7.26, 21.204], [4.906, 2.004, 23.154], [5.409, 2.305, 15.401], [4.623, 1.18, 15.282], [3.648, 0.37, 15.687], [4.729, 3.525, 15.242], [0.94, 3.685, 17.622], [5.977, 7.755, 15.995], [8.518, 0.322, 17.446], [3.03, 7.079, 14.121], [3.734, 3.966, 16.057], [3.48, 9.098, 19.136], [8.719, 9.089, 19.436], [10.686, 8.874, 15.187], [6.713, 2.145, 15.741], [10.753, 10.101, 14.524], [7.781, 0.123, 14.117], [8.867, 7.314, 16.066], [1.316, 8.454, 15.788], [3.278, 0.251, 17.039], [2.978, 10.127, 14.743]]}, "run_times": ["melt and quench of 2 cells with the learned potential PET-MAD, 64 runs (163 atoms): 2,264 to 5,945 s each on 4 vCPUs (AMD EPYC, Intel Xeon).", "r²SCAN relaxation, 128 runs (163 atoms): 100 to 1,123 s each on 16 vCPUs (AMD EPYC, Intel Xeon).", "HSE06 single point, 4 runs (163 atoms): 363 to 443 s each on 16 vCPUs (AMD EPYC)."]}